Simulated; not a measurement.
{"title": "Ligand exchange on a hydrogen-ended face, on Si(111), with one H on each top Si atom: Hf(NEtMe)₄ binds at Si–H and loses NEtMe as HNEtMe", "sort": "ligand exchange on a hydrogen-ended face", "process": "Steps of this sort occur in a precursor's half-cycle of atomic layer deposition. These molecules and this surface are one of many combinations that were calculated for comparison, and need not be a working process.", "equation": "Si–H* + Hf(NEtMe)₄ → Si–Hf(NEtMe)₃* + HNEtMe", "notation": "A star marks what is bound to the surface. NEtMe is ethylmethylamido.", "surface": "Si(111), with one H on each top Si atom", "molecules": ["Hf(NEtMe)₄, tetrakis(ethylmethylamido)hafnium (TEMAH)", "HNEtMe, ethylmethylamine"], "series": [{"series": "on several surfaces: Hf(NEtMe)₄ binds at X–H and loses NEtMe as HNEtMe", "what_changes": "the surface", "here": "Si(111), with one H on each top Si atom"}, {"series": "on Si(111), with one H on each top Si atom: HfL₄ binds at Si–H and loses L as HL", "what_changes": "the ligand L", "here": "NEtMe"}], "method": {"slab": "The slab was cut from the bulk crystal, with 3 bilayers and an H-capped back. The lowest bilayer and its H are held. The cell has r²SCAN+rVV10's own lattice constants. For this record DFT relaxed all but the 27 held atoms of the slab's 72 (Si₅₄H₁₈), in a periodic cell of 11.53 by 11.53 Å at 120° (1.15 nm²) that is 30 Å high.", "dft": "Plane-wave PAW DFT in our DFT code, with a cutoff of 510 eV (around which the plane waves fade out), a 2×2 mesh of k-points shifted from Γ by 0.5 and 0.5 of a step, Gaussian smearing of 0.01 eV and a dipole correction. Each gas is one molecule in a box, at the same cutoff. Structures were converged on r²SCAN+rVV10's own forces, to 0.03 eV/Å unless a doubt says otherwise, by our optimiser, in which a learned potential only chooses the next point. Each energy is then a single point with a search for lower electronic states, magnetic ones included. The values in HSE06-D3(BJ), rev-vdW-DF2 and RPBE are such single points on r²SCAN+rVV10's structures, and not those methods' own minima or saddles. RPBE has no dispersion term, so can put a state that dispersion binds, as it does a large adsorbed molecule, far too high.", "search": "Paths were searched with the potential PET-MAD (PET-MAD-S 1.6, learned from r²SCAN without spin), with D3(BJ) added. From 2 choices of reacting atoms it relaxed 224 poses with the bonds half made, tried to climb from 33 of them to saddles, and drove the bonds from 20 other starts, and found 10 paths, repeats included. A second learned potential made 178 further searches for saddles and relaxed 200 poses of the adsorbed gas. The path that is given began as the second potential's proposal. One of the lowest paths was then tried in DFT. Each saddle has a negative curvature in DFT, and was followed down on both sides. A lower path, or another reaction altogether, may exist. Any barrier between the gas and the path's start wasn't searched for in DFT.", "clusters": "A value “on a cluster” is the slab's in HSE06-D3(BJ), plus the named method's less HSE06-D3(BJ)'s on C12H42HfN4Si4, which is cut from each structure around the reacting atoms, with H on its 9 cut bonds. A gas is its own cluster. Those runs are our DFT code's, all-electron and scalar-relativistic, with the functionals in x2c-TZVPPall with added diffuse functions, and with no counterpoise correction. Whatever the cluster leaves out, such as most of a molecule's binding by dispersion, stays the hybrid's.", "zero_point_terms": "They are harmonic, from the vibrations of 17 atoms at and around the reacting bonds, with all the others held. Each is for r²SCAN+rVV10's own states, and needn't suit a method whose value is between others. None is given for a value whose free molecule isn't wholly among those atoms.", "warnings": "The optimiser's points go through the program's interface for dynamics, which can warn of a trajectory's energy whenever the search jumps to an unrelated structure. A real change of electronic state at a given structure shows against its single point, and is then listed as a doubt."}, "known_errors": ["This sort of step hasn't been checked against measurements. Where 17 of our saddles' energies from the gas were set against experiments, mostly for small molecules on silicon and metals, r²SCAN+rVV10 was off by 0.38 eV on average (70% of their mean size), and too low in 16. On the same structures the error was 0.30 eV (55%) in rev-vdW-DF2, 0.28 eV (51%) in RPBE.", "In 97 random steps of this kind, searched with one potential, a second search with twice the tries found a path more than 0.1 eV lower, or one with no barrier, in 16, where barriers averaged 0.9 eV. Three slower ones hadn't ended, and neither search can find a mechanism that wasn't among its routes.", "On our structures, mostly of non-metals, VASP's single points repeated 133 of r²SCAN+rVV10's barriers to 0.008 eV on average (1% of their mean size), and 159 reaction energies to 0.012 eV (1%). A finer k-mesh moved such values by under 0.01 eV on average (under 1%), and by 0.17 eV at most.", "Energies are electronic ones, extrapolated to no smearing, with no zero-point, thermal or entropy terms and no spin–orbit coupling. They hold for this slab and coverage, and the slab's size wasn't varied for this case."], "doubts": ["Some of these results are doubtful; see the notes after them."], "reacting_bonds": {"site_and_mechanism": "at a SiH bonded to three Si, with that group's own hydrogen", "bonds_to_form": ["H67–N88", "Hf73–Si49"], "bonds_to_break": ["Si49–H67"], "bonds_free_to_break_or_stay": ["Hf73–N88"]}, "outcome": "One saddle was found on the path. The path's largest rise is from the path's start to the products apart.", "values": [{"quantity": "barrier, for a part of the step", "definition": "The energy of the saddle less that of the path's start.", "eV": {"r²SCAN+rVV10": 0.64, "HSE06-D3(BJ)": 0.62, "rev-vdW-DF2": 0.65, "RPBE": 0.97, "ωB97M-V on a cluster": 0.84}, "agreement": "The slab's 3 methods with dispersion span 0.03 eV, or 5% of r²SCAN+rVV10's value.", "zero_point_term_to_add_eV": {"r²SCAN+rVV10": -0.04}}, {"quantity": "saddle's energy from the gas, for a part of the step", "definition": "The energy of the saddle less that of the reactants apart. It's negative where the saddle lies below the gas's level.", "eV": {"r²SCAN+rVV10": -0.05, "HSE06-D3(BJ)": -0.3, "rev-vdW-DF2": -0.07, "RPBE": 1.57, "ωB97M-V on a cluster": -0.02}, "agreement": "The slab's 3 methods with dispersion agree on the sign, and span 0.25 eV. RPBE, without dispersion, has the opposite sign to r²SCAN+rVV10."}, {"quantity": "reverse barrier, for a part of the step", "definition": "The energy of the saddle less that of the path's end.", "eV": {"r²SCAN+rVV10": 0.22, "HSE06-D3(BJ)": 0.32, "rev-vdW-DF2": 0.18, "RPBE": -0.14, "ωB97M-V on a cluster": 0.44}, "agreement": "The slab's 3 methods with dispersion span 0.14 eV, or 64% of r²SCAN+rVV10's value. RPBE, without dispersion, has the opposite sign to r²SCAN+rVV10.", "zero_point_term_to_add_eV": {"r²SCAN+rVV10": -0.2}}, {"quantity": "largest rise", "definition": "Each method's own largest rise from one state to a later one, between the reactants and the products, among the states that it calculated. In r²SCAN+rVV10 it's from the path's start to the products apart.", "eV": {"r²SCAN+rVV10": 0.76, "HSE06-D3(BJ)": 0.62, "rev-vdW-DF2": 0.74, "RPBE": 1.71, "ωB97M-V on a cluster": 0.84}, "agreement": "The slab's 3 methods with dispersion span 0.14 eV, or 18% of r²SCAN+rVV10's value."}, {"quantity": "adsorption energy", "definition": "The energy of the path's start less that of the reactants apart. It's negative where the gas binds, before it reacts. Only places near the reacting sites were searched.", "eV": {"r²SCAN+rVV10": -0.69, "HSE06-D3(BJ)": -0.92, "rev-vdW-DF2": -0.72, "RPBE": 0.6, "ωB97M-V on a cluster": -0.86}, "agreement": "The slab's 3 methods with dispersion agree on the sign, and span 0.23 eV, or 33% of r²SCAN+rVV10's value. RPBE, without dispersion, has the opposite sign to r²SCAN+rVV10."}, {"quantity": "reaction energy", "definition": "The energy of the products apart less that of the reactants apart. It's negative where the step releases energy. The surface after was relaxed from this path's end, and may not be in its lowest form.", "eV": {"r²SCAN+rVV10": 0.07, "HSE06-D3(BJ)": -0.3, "rev-vdW-DF2": 0.02, "RPBE": 0.92, "ωB97M-V on a cluster": -0.1}, "agreement": "The slab's 3 methods with dispersion disagree on the sign, and span 0.37 eV. RPBE, without dispersion, has the same sign as r²SCAN+rVV10. ωB97M-V on a cluster has the opposite sign to r²SCAN+rVV10."}, {"quantity": "reaction energy to the lowest product found", "definition": "The same equation's energy, to the lowest product of a separate search over sites and conformers, which a learned potential proposed and DFT relaxed. No path to that product was calculated. This case's series take this value. Its route or site, before it relaxed: at a SiH bonded to three Si, with that group's own hydrogen. In it Si49 is bonded to Si40, Si39, Si37 and Hf73; Hf73 is bonded to N88, N112, N100 and Si49.", "eV": {"r²SCAN+rVV10": -0.24, "HSE06-D3(BJ)": -0.64, "rev-vdW-DF2": -0.32, "RPBE": 0.59}, "agreement": "The slab's 3 methods with dispersion agree on the sign, and span 0.40 eV, or 167% of r²SCAN+rVV10's value. RPBE, without dispersion, has the opposite sign to r²SCAN+rVV10."}, {"quantity": "reaction energy before anything leaves", "definition": "The energy of the path's end less that of the reactants apart.", "eV": {"r²SCAN+rVV10": -0.27, "HSE06-D3(BJ)": -0.62, "rev-vdW-DF2": -0.25, "RPBE": 1.71, "ωB97M-V on a cluster": -0.46}, "agreement": "The slab's 3 methods with dispersion agree on the sign, and span 0.37 eV, or 137% of r²SCAN+rVV10's value. RPBE, without dispersion, has the opposite sign to r²SCAN+rVV10."}, {"quantity": "desorption energy of what leaves", "definition": "The energy of the products apart less that of the path's end. It includes the surface's relaxation afterwards, and no barrier to it was searched for.", "eV": {"r²SCAN+rVV10": 0.34, "HSE06-D3(BJ)": 0.32, "rev-vdW-DF2": 0.28, "RPBE": -0.79, "ωB97M-V on a cluster": 0.36}, "agreement": "The slab's 3 methods with dispersion agree on the sign, and span 0.06 eV, or 18% of r²SCAN+rVV10's value. RPBE, without dispersion, has the opposite sign to r²SCAN+rVV10."}], "notes": ["Where two minima follow each other on the path, the saddle between them wasn't located. They can differ in conformation or in bonding.", "No rate is given, since the barrier or the vibrations that were calculated don't support one.", "HSE06-D3(BJ)'s values, and those on a cluster that build on them, are less sure, since the program warned of the saddle and the path's end (dispersion reference change)."], "states": {"about": "All of these are r²SCAN+rVV10's, unless a key names another method. An atom's number is its place in the cell, and a bonded neighbour is any atom within about 1.3 times the sum of the covalent radii, which at a saddle can be a mere contact. Energies count from the surface before the step, with any arriving gas far away. An imaginary wavenumber is from DFT's curvature along a direction that the optimiser's model gave, so its size is a lower limit. Stiff vibrations are the harmonic ones above 1300 cm⁻¹, of the atoms around the reacting bonds alone. Bader's charges are left out where their basins were doubtful, and on a slab with covalent bonds between like atoms, where their signs can mislead. Löwdin's are on another scale, and are too positive by the electrons that their orbitals miss, as their mean shows. A slab's gap and edges are those of the whole thin slab at its k-points, surface states and underside included, so they aren't the material's own. Those points omit Γ, so they can overstate even the slab's gap, and serve only to compare states. Where a molecule has no bound empty level, its LUMO is a state of its box. The dipole is the whole cell's, and is positive where its positive end is on top.", "in_order": [{"state": "the surface before the step", "is": "a minimum", "lengths_Å": {"Si49–H67": 1.5}, "stiff_vibrations_per_cm": [2141], "bonded_neighbours_Å": {"Si49": "H67 1.50, Si37 2.35, Si40 2.35, Si39 2.35", "H67": "Si49 1.50"}, "loewdin_charges_e": {"Si49": 0.15, "H67": -0.05, "mean of all atoms": 0.04}, "gap_eV": {"r²SCAN+rVV10": 1.42, "HSE06-D3(BJ)": 1.85}, "band_edges_from_the_vacuum_eV": {"r²SCAN+rVV10": {"highest_filled": -5.04, "lowest_empty": -3.62}, "HSE06-D3(BJ)": {"highest_filled": -5.27, "lowest_empty": -3.42}}, "dipole_e_Å": 0.0}, {"state": "the arriving gas", "is": "a molecule of HfC₁₂H₃₂N₄", "lengths_Å": {"Hf73–N88": 2.03}, "bonded_neighbours_Å": {"Hf73": "N88 2.03, N76 2.04, N112 2.05, N100 2.05", "N88": "C87 1.45, C89 1.45, Hf73 2.03"}, "loewdin_charges_e": {"Hf73": 1.3, "N88": -0.44, "mean of all atoms": 0.03}, "homo_lumo_gap_eV": {"r²SCAN+rVV10": 4.32, "HSE06-D3(BJ)": 4.77}}, {"state": "the path's start", "is": "a minimum", "energy_eV": -0.69, "lengths_Å": {"H67–N88": 2.7, "Hf73–Si49": 5.09, "Si49–H67": 1.5, "Hf73–N88": 2.03}, "bonded_neighbours_Å": {"Si49": "H67 1.50, Si40 2.34, Si39 2.35, Si37 2.35", "H67": "Si49 1.50", "Hf73": "N88 2.03, N100 2.04, N76 2.04, N112 2.06", "N88": "C87 1.45, C89 1.45, Hf73 2.03"}, "loewdin_charges_e": {"Si49": 0.15, "H67": -0.06, "Hf73": 1.29, "N88": -0.42, "mean of all atoms": 0.04}, "gap_eV": {"r²SCAN+rVV10": 1.19, "HSE06-D3(BJ)": 1.85}, "dipole_e_Å": 0.16}, {"state": "the saddle", "is": "a saddle", "energy_eV": -0.05, "lengths_Å": {"H67–N88": 1.3, "Hf73–Si49": 4.55, "Si49–H67": 1.86, "Hf73–N88": 2.17}, "angles_deg": {"Si49–H67–N88": 166, "Hf73–N88–H67": 109, "H67–Si49–Hf73": 20, "N88–Hf73–Si49": 38}, "imaginary_wavenumber_per_cm": 886, "bonded_neighbours_Å": {"Si49": "H67 1.86, Si40 2.35, Si37 2.35, Si39 2.36", "H67": "N88 1.30, Si49 1.86", "Hf73": "N112 2.02, N100 2.02, N76 2.03, N88 2.17", "N88": "H67 1.30, C89 1.47, C87 1.48, Hf73 2.17"}, "loewdin_charges_e": {"Si49": -0.18, "H67": 0.14, "Hf73": 1.32, "N88": -0.39, "mean of all atoms": 0.03}, "gap_eV": {"r²SCAN+rVV10": 1.41, "HSE06-D3(BJ)": 1.83}, "dipole_e_Å": 0.95}, {"state": "intermediate 1", "is": "a minimum", "energy_eV": -0.11, "lengths_Å": {"H67–N88": 1.1, "Hf73–Si49": 4.57, "Si49–H67": 2.17, "Hf73–N88": 2.24}}, {"state": "the path's end", "is": "a minimum", "energy_eV": -0.27, "lengths_Å": {"H67–N88": 1.03, "Hf73–Si49": 3.35, "Si49–H67": 2.74, "Hf73–N88": 2.38}, "bonded_neighbours_Å": {"Si49": "Si40 2.37, Si37 2.39, Si39 2.40, Hf73 3.35", "H67": "N88 1.03", "Hf73": "N76 2.01, N112 2.02, N100 2.06, N88 2.38, Si49 3.35", "N88": "H67 1.03, C89 1.48, C87 1.49, Hf73 2.38"}, "loewdin_charges_e": {"Si49": -0.32, "H67": 0.3, "Hf73": 1.26, "N88": -0.35, "mean of all atoms": 0.03}, "gap_eV": {"r²SCAN+rVV10": 1.4, "HSE06-D3(BJ)": 1.82}, "dipole_e_Å": 0.87}, {"state": "the surface after the step", "is": "a minimum", "lengths_Å": {"Hf73–Si49": 2.86}, "bonded_neighbours_Å": {"Si49": "Si37 2.37, Si40 2.37, Si39 2.38, Hf73 2.86", "Hf73": "N100 2.01, N76 2.02, N112 2.02, Si49 2.86"}, "loewdin_charges_e": {"Si49": -0.28, "Hf73": 1.22, "mean of all atoms": 0.04}, "gap_eV": {"r²SCAN+rVV10": 1.41, "HSE06-D3(BJ)": 1.83}, "band_edges_from_the_vacuum_eV": {"r²SCAN+rVV10": {"highest_filled": -4.01, "lowest_empty": -2.6}, "HSE06-D3(BJ)": {"highest_filled": -4.29, "lowest_empty": -2.45}}, "dipole_e_Å": 0.66}, {"state": "the leaving gas", "is": "a molecule of C₃H₉N", "lengths_Å": {"H67–N88": 1.01}, "bonded_neighbours_Å": {"H67": "N88 1.01", "N88": "H67 1.01, C89 1.45, C87 1.45"}, "loewdin_charges_e": {"H67": 0.3, "N88": -0.41, "mean of all atoms": 0.04}, "homo_lumo_gap_eV": {"r²SCAN+rVV10": 5.15, "HSE06-D3(BJ)": 5.6}}]}, "structures": {"about": "Positions in Å of the reacting groups and the atoms that hold them, with the vacuum along +z. The slab is periodic in its plane, so two bonded atoms may be printed a cell apart. The minima and saddles are r²SCAN+rVV10's.", "the path's start": "Si37 5.77 5.54 13.77; Si39 7.70 2.22 13.79; Si40 9.62 5.56 13.76; Si49 7.71 4.45 14.54; H67 7.77 4.50 16.03; Hf73 7.54 6.49 19.20; C74 11.49 5.38 18.99; C75 10.44 5.98 18.07; N76 9.49 6.87 18.72; C77 10.10 8.07 19.24; H78 12.14 6.14 19.42; H79 11.03 4.83 19.81; H80 12.13 4.68 18.44; H81 9.88 5.18 17.58; H82 10.95 6.53 17.26; H83 9.35 8.74 19.66; H84 10.84 7.88 20.04; H85 10.62 8.63 18.44; C86 4.85 3.34 18.82; C87 5.84 4.07 17.92; N88 6.98 4.63 18.61; C89 7.94 3.64 19.07; H90 4.47 4.01 19.59; H91 5.32 2.48 19.31; H92 4.01 2.96 18.23; H93 6.18 3.37 17.13; H94 5.33 4.88 17.40; H95 7.50 2.91 19.76; H96 8.77 4.12 19.61; H97 8.39 3.08 18.23; C98 8.30 4.97 22.94; C99 7.09 5.39 22.10; N100 7.34 6.53 21.23; C101 7.48 7.78 21.94; H102 8.63 5.78 23.60; H103 9.14 4.71 22.29; H104 8.06 4.11 23.56; H105 6.77 4.55 21.49; H106 6.25 5.63 22.78; H107 7.49 8.62 21.24; H108 8.40 7.84 22.54; H109 6.63 7.95 22.63; C110 4.29 7.12 19.39; C111 5.03 8.34 18.86; N112 6.41 8.07 18.52; C113 7.01 9.23 17.90; H114 3.28 7.38 19.68; H115 4.80 6.69 20.26; H116 4.23 6.34 18.62; H117 4.98 9.15 19.61; H118 4.50 8.72 17.97; H119 7.05 10.10 18.59; H120 6.42 9.56 17.03; H121 8.02 9.03 17.55", "the saddle": "Si37 5.83 5.52 13.78; Si39 7.69 2.29 13.81; Si40 9.56 5.52 13.79; Si49 7.70 4.45 14.74; H67 7.79 4.57 16.59; Hf73 8.18 6.24 18.89; C74 12.34 6.11 18.58; C75 11.15 6.78 17.90; N76 10.03 7.06 18.79; C77 10.31 8.16 19.71; H78 12.79 6.75 19.34; H79 12.05 5.17 19.06; H80 13.11 5.88 17.83; H81 10.80 6.15 17.08; H82 11.48 7.72 17.43; H83 9.44 8.36 20.35; H84 11.15 7.95 20.38; H85 10.54 9.08 19.16; C86 6.67 2.81 19.42; C87 6.86 3.33 18.01; N88 7.92 4.34 17.87; C89 9.25 3.71 17.89; H90 6.40 3.62 20.11; H91 7.57 2.33 19.81; H92 5.87 2.06 19.43; H93 7.10 2.50 17.33; H94 5.93 3.76 17.63; H95 9.30 2.89 18.61; H96 10.04 4.43 18.16; H97 9.50 3.32 16.90; C98 9.85 5.45 22.38; C99 8.81 4.88 21.42; N100 7.89 5.87 20.86; C101 6.99 6.45 21.83; H102 9.38 5.91 23.26; H103 10.45 6.21 21.88; H104 10.51 4.67 22.74; H105 9.34 4.38 20.60; H106 8.23 4.09 21.93; H107 6.27 7.10 21.33; H108 7.51 7.06 22.58; H109 6.43 5.67 22.37; C110 4.95 6.19 18.68; C111 5.42 7.63 18.70; N112 6.86 7.73 18.55; C113 7.26 9.11 18.28; H114 3.88 6.12 18.87; H115 5.45 5.59 19.45; H116 5.14 5.75 17.70; H117 5.11 8.13 19.64; H118 4.93 8.18 17.89; H119 7.01 9.77 19.13; H120 6.74 9.49 17.40; H121 8.33 9.18 18.09", "the path's end": "Si37 5.85 5.50 13.86; Si39 7.69 2.34 13.87; Si40 9.55 5.52 13.85; Si49 7.72 4.48 14.95; H67 8.95 2.91 16.83; Hf73 8.07 5.06 18.23; C74 12.01 5.78 18.40; C75 10.74 6.04 17.60; N76 9.57 6.40 18.37; C77 9.73 7.59 19.18; H78 12.42 6.70 18.81; H79 11.84 5.09 19.23; H80 12.78 5.35 17.74; H81 10.48 5.14 17.02; H82 10.96 6.79 16.83; H83 8.84 7.78 19.76; H84 10.57 7.49 19.88; H85 9.93 8.47 18.55; C86 7.65 1.41 19.53; C87 7.90 1.73 18.07; N88 8.86 2.85 17.85; C89 10.21 2.50 18.37; H90 7.35 2.30 20.08; H91 8.53 0.99 20.01; H92 6.85 0.67 19.60; H93 8.29 0.85 17.55; H94 6.98 2.01 17.57; H95 10.19 2.48 19.46; H96 10.93 3.24 18.04; H97 10.51 1.52 17.99; C98 9.47 5.38 22.18; C99 9.17 4.43 21.02; N100 7.96 4.74 20.27; C101 6.80 4.76 21.12; H102 8.75 5.26 23.00; H103 9.44 6.42 21.85; H104 10.46 5.17 22.59; H105 10.02 4.47 20.33; H106 9.13 3.40 21.41; H107 5.89 4.91 20.54; H108 6.84 5.56 21.87; H109 6.69 3.81 21.68; C110 5.07 3.86 18.05; C111 4.97 5.36 18.20; N112 6.27 5.99 18.24; C113 6.18 7.37 18.66; H114 4.08 3.39 18.00; H115 5.60 3.41 18.89; H116 5.58 3.61 17.11; H117 4.42 5.60 19.13; H118 4.37 5.79 17.38; H119 5.94 7.46 19.73; H120 5.40 7.90 18.10; H121 7.11 7.91 18.47"}, "notes_on_the_results": {"doubts": ["In the saddle the molecule comes within 2.5 Å of its periodic image, so the values are those of a crowded layer."]}, "run_times": ["search for the step's paths with the learned potential PET-MAD and D3(BJ) (121 atoms): 5,505 s on 16 vCPUs (Intel Xeon).", "first guesses at the step's saddles with the learned potential PET-MAD and D3(BJ) (121 atoms): 433 s on 16 vCPUs (Intel Xeon).", "searches for saddles and their ends with a learned potential, and not DFT, 3 runs (121 atoms): 27 to 218 s each on one shared H100.", "turning groups about their bonds, with no energies: 3 s on 4 vCPUs (Intel Xeon).", "relaxations with a learned potential, and not DFT, 2 runs (108 to 121 atoms): 24 to 25 s each on one shared H100.", "checks of the proposed structures with the learned potential PET-MAD and D3(BJ), 2 runs (121 atoms): 72 to 203 s each on 8 vCPUs (AMD EPYC, Intel Xeon).", "r²SCAN+rVV10 relaxation in our DFT code, with the learned potential PET-MAD choosing the steps, 10 runs (72 to 121 atoms): 28 to 339 s each on 16 vCPUs (AMD EPYC, Intel Xeon).", "r²SCAN+rVV10 single point in our DFT code, with a search for lower electronic states, 14 runs (72 to 121 atoms): 72 to 175 s each on 16 vCPUs (AMD EPYC).", "r²SCAN+rVV10 relaxation of a molecule in our DFT code, with the learned potential PET-MAD choosing the steps (49 atoms): 59 s on 16 vCPUs (AMD EPYC).", "r²SCAN+rVV10 single point of a molecule in our DFT code, with a search for lower electronic states (49 atoms): 69 s on 16 vCPUs (AMD EPYC).", "r²SCAN+rVV10 search for saddles and their ends in our DFT code, with the learned potential PET-MAD choosing the steps (121 atoms): 3,534 s on 16 vCPUs (AMD EPYC).", "search for the lowest product with the learned potential PET-MAD and D3(BJ) (121 atoms): 839 s on 16 vCPUs (AMD EPYC).", "r²SCAN+rVV10 relaxation of a molecule in our DFT code, with the learned potential PET-MAD choosing the steps, 2 runs (13 atoms): 34 to 53 s each on 8 vCPUs (AMD EPYC, Intel Xeon).", "r²SCAN+rVV10 single point of a molecule in our DFT code, with a search for lower electronic states, 2 runs (13 atoms): 32 to 36 s each on 8 vCPUs (AMD EPYC).", "rev-vdW-DF2 single point in our DFT code, with a search for lower electronic states, 2 runs (72 to 108 atoms): 29 to 96 s each on 16 vCPUs (AMD EPYC).", "RPBE single point in our DFT code, with a search for lower electronic states, 2 runs (72 to 108 atoms): 41 to 65 s each on 16 vCPUs (AMD EPYC).", "HSE06-D3(BJ) single point in our DFT code, with a search for lower electronic states, 2 runs (72 to 108 atoms): 15 to 19 s each on one H200.", "ωB97M-V single point in our DFT code, with a search for lower electronic states (108 atoms): 42 s on one H200.", "rev-vdW-DF2 single point of a molecule in our DFT code, with a search for lower electronic states (49 atoms): 48 s on 16 vCPUs (AMD EPYC).", "RPBE single point of a molecule in our DFT code, with a search for lower electronic states (49 atoms): 21 s on 16 vCPUs (AMD EPYC).", "HSE06-D3(BJ) single point of a molecule in our DFT code, with a search for lower electronic states (49 atoms): 12 s on one H200.", "rev-vdW-DF2 single point of a molecule in our DFT code, with a search for lower electronic states (13 atoms): 26 s on 8 vCPUs (AMD EPYC).", "RPBE single point of a molecule in our DFT code, with a search for lower electronic states (13 atoms): 16 s on 8 vCPUs (AMD EPYC).", "HSE06-D3(BJ) single point of a molecule in our DFT code, with a search for lower electronic states (13 atoms): 33 s on 8 vCPUs (AMD EPYC).", "rev-vdW-DF2 single points on 4 structures in our DFT code, with a search for lower electronic states (121 atoms): 278 s on 16 vCPUs (AMD EPYC).", "RPBE single points on 4 structures in our DFT code, with a search for lower electronic states (121 atoms): 262 s on 16 vCPUs (AMD EPYC).", "HSE06-D3(BJ) single points on 4 structures in our DFT code, with a search for lower electronic states (121 atoms): 80 s on one H200.", "r²SCAN+rVV10 force constants by finite differences in our DFT code, 6 runs (49 to 121 atoms): 263 to 1,516 s each on 16 vCPUs (AMD EPYC, Intel Xeon).", "r²SCAN+rVV10 force constants by finite differences in our DFT code (13 atoms): 263 s on 8 vCPUs (AMD EPYC).", "single points of a molecule or a capped cluster in HSE06-D3(BJ), ωB97M-V, r²SCAN+rVV10, in a triple-zeta basis, in our DFT code, 3 runs (13 to 49 atoms): 8 to 149 s each on 8 vCPUs (AMD EPYC).", "single points of a molecule or a capped cluster in HSE06-D3(BJ), ωB97M-V, r²SCAN+rVV10, in a triple-zeta basis, in our DFT code, 4 runs (50 to 63 atoms): 101 to 146 s each on 16 vCPUs (AMD EPYC)."]}